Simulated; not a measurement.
{"title": "SiH₂Cl* → SiHCl* + H*, at the two atoms of one dimer (Si–SiH₂Cl and Si–Cl) on Si(001)-2×1, with one C atom just under the site", "sort": "decomposition of an adsorbed fragment", "process": "epitaxy on Si from the vapour, or its doping, pretreatment or contamination", "equation": "SiH₂Cl* → SiHCl* + H*", "surface": "Si(001)-2×1, with one C atom just under the site: rows of dimers, eight to a cell. It is clean but for the reacting site. The site is the two atoms of one dimer (Si and Si), of which the first bears SiH₂Cl and the second Cl. In the equation, * marks a group on the surface.", "series": [{"series": "decomposition of an adsorbed fragment, as a guest atom changes (reaction: SiH₂Cl* → SiHCl* + H*; crystal: Si; face: (001)-2×1; cover of the other sites: none; other atom's group: Cl; at the two atoms of one dimer (Si–SiH₂Cl and Si–Cl))", "what_changes": "a guest atom", "here": "with one C atom just under the site"}, {"series": "decomposition of an adsorbed fragment, as the reaction changes (crystal: Si; face: (001)-2×1; cover of the other sites: none; other atom's group: Cl; a guest atom: with one C atom just under the site; at the two atoms of one dimer (Si–SiH₂Cl and Si–Cl))", "what_changes": "the reaction", "here": "SiH₂Cl* → SiHCl* + H*"}], "method": {"slab": "The slab has 7 atomic layers, and was built at the bulk's r²SCAN+rVV10 lattice constants. Its lowest two layers are held, as is the underside's ending of H. The top's reconstruction and cover were chosen, and weren't tested against others. For this record DFT relaxed all but the 64 held atoms of the slab's 149 (Si₁₁₂CH₃₄Cl₂), in a periodic cell of 15.37 by 15.37 Å at 90° (2.36 nm²) that is 25 Å high.", "dft": "Plane-wave PAW DFT in our DFT code, with a cutoff of 510 eV (around which the plane waves fade out), the single k-point (0.25, 0.25), Gaussian smearing of 0.02 eV and a dipole correction. Structures were converged on r²SCAN+rVV10's own forces, to 0.03 eV/Å unless a doubt says otherwise, by our optimiser, in which a learned potential only chooses the next point. Each energy is then a single point with a search for lower electronic states, magnetic ones included. The values in HSE06-D3(BJ), rev-vdW-DF2 and RPBE are such single points on r²SCAN+rVV10's structures, and not those methods' own minima or saddles. RPBE has no dispersion term, so can put a state that dispersion binds, as it does a large adsorbed molecule, far too high.", "search": "Paths were searched with the potential PET-MAD (PET-MAD-S 1.6, learned from r²SCAN without spin), with D3(BJ) added. From 13 choices of reacting atoms it relaxed 135 poses with the bonds half made, tried to climb from 19 of them to saddles, and drove the bonds from 26 other starts, and found 14 paths, repeats included. The choices were of these sorts: the group's H moves to a surface Si atom that is two bonds from its site, and its Si atom bonds to a surface Si atom that is bonded to its site; the group's H moves to a surface Si atom that is two bonds from its site, and its Si atom bonds to a surface Si atom that is two bonds from its site; the group's H moves to a surface Si atom that is two bonds from its site, and its Si atom bonds to a surface Si atom that is three or more bonds from its site; the group's H moves to a surface Si atom that is three or more bonds from its site, and its Si atom bonds to a surface Si atom that is bonded to its site; the group's H moves to a surface Si atom that is three or more bonds from its site, and its Si atom bonds to a surface Si atom that is two bonds from its site; the group's H moves to a surface Si atom that is three or more bonds from its site, and its Si atom bonds to a surface Si atom that is three or more bonds from its site. 2 of the lowest paths were then tried in DFT. The record gives one that runs downhill from the gas if there is one, and otherwise the lowest, preferring those without side reactions. Each saddle has a negative curvature in DFT, and was followed down on both sides. A lower path, or another reaction altogether, may exist.", "zero_point_terms": "They are harmonic, from the vibrations of 12 atoms at and around the reacting bonds, with all the others held. Each is for r²SCAN+rVV10's own states, and needn't suit a method whose value is between others.", "warnings": "The optimiser's points go through the program's interface for dynamics, which can warn of a trajectory's energy whenever the search jumps to an unrelated structure. A real change of electronic state at a given structure shows against its single point, and is then listed as a doubt."}, "known_errors": ["This sort of step missed our check against measurements. Against a barrier that we estimated from the measured lifetime of SiH₃ on Si(001) and an assumed prefactor, with zero-point terms added and the lowest of our mechanisms, r²SCAN+rVV10 was 0.34 eV too low (36% of its size). On the same structures the error was 0.34 eV (37%) in HSE06-D3(BJ), 0.53 eV (56%) in rev-vdW-DF2, 0.40 eV (43%) in RPBE.", "In 94 random steps of this kind, a second search with two to four times the tries found a path more than 0.1 eV lower, or one with no barrier, in 6, where barriers averaged 1.0 eV. Six slower ones hadn't ended, and neither search can find a mechanism that wasn't among its routes.", "On our structures, mostly of non-metals, VASP's single points repeated 133 of r²SCAN+rVV10's barriers to 0.008 eV on average (1% of their mean size), and 159 reaction energies to 0.012 eV (1%). A finer k-mesh moved such values by under 0.01 eV on average (under 1%), and by 0.17 eV at most.", "Energies are electronic ones, extrapolated to no smearing, with no zero-point, thermal or entropy terms and no spin–orbit coupling. They hold for this slab and coverage, and the slab's size wasn't varied for this case."], "doubts": ["Some of these results are doubtful; see the notes after them."], "reacting_bonds": {"site_and_mechanism": "the group's H moves to a surface Si atom that is three or more bonds from its site, and its Si atom bonds to a surface Si atom that is two bonds from its site", "bonds_to_form": ["H148–Si8", "Si146–Si7"], "bonds_to_break": ["Si146–H148"]}, "outcome": "Two saddles were found on the path.", "values": [{"quantity": "barrier", "definition": "The energy of saddle 1 less that of the surface before the step. It's the path's largest rise from a minimum to a later saddle.", "eV": null}, {"quantity": "reverse barrier", "definition": "The energy of saddle 1 less that of the path's end. It's the largest such rise on the way back from the path's end.", "eV": null}, {"quantity": "reaction energy", "definition": "The energy of the path's end less that of the surface before the step. It's negative where the step releases energy. The product is the minimum in which this path ends, and may not be the lowest.", "eV": {"r²SCAN+rVV10": -1.17, "HSE06-D3(BJ)": -1.1, "rev-vdW-DF2": -1.0, "RPBE": -1.09}, "agreement": "The slab's 3 methods with dispersion agree on the sign, and span 0.17 eV, or 15% of r²SCAN+rVV10's value. RPBE, without dispersion, has the same sign as r²SCAN+rVV10.", "zero_point_term_to_add_eV": {"r²SCAN+rVV10": 0.01}}], "notes": ["Where two minima follow each other on the path, the saddle between them wasn't located. They can differ in conformation or in bonding.", "A separate search over sites and conformers found no product of this equation alone that lies more than 0.05 eV below this path's.", "No rate is given, since the barrier or the vibrations that were calculated don't support one.", "HSE06-D3(BJ)'s values are less sure, since the program warned of the surface before the step, saddle 1, intermediate 2, saddle 2 and the path's end (dispersion reference change)."], "states": {"about": "All of these are r²SCAN+rVV10's, unless a key names another method. An atom's number is its place in the cell, and a bonded neighbour is any atom within about 1.3 times the sum of the covalent radii, which at a saddle can be a mere contact. Energies count from the surface before the step, with any arriving gas far away. An imaginary wavenumber is from DFT's curvature along a direction that the optimiser's model gave, so its size is a lower limit. Stiff vibrations are the harmonic ones above 1300 cm⁻¹, of the atoms around the reacting bonds alone. Bader's charges are left out where their basins were doubtful, and on a slab with covalent bonds between like atoms, where their signs can mislead. Löwdin's are on another scale, and are too positive by the electrons that their orbitals miss, as their mean shows. A slab's gap and edges are those of the whole thin slab at its k-points, surface states and underside included, so they aren't the material's own. Those points omit Γ, so they can overstate even the slab's gap, and serve only to compare states. The dipole is the whole cell's, and is positive where its positive end is on top.", "in_order": [{"state": "the surface before the step", "is": "a minimum", "energy_eV": 0.0, "lengths_Å": {"H148–Si8": 4.92, "Si146–Si7": 3.6, "Si146–H148": 1.48}, "stiff_vibrations_per_cm": [2211, 2253], "bonded_neighbours_Å": {"Si7": "C23 1.95, Si19 2.40, Si8 2.41, Cl147 2.46", "Si8": "Si24 2.37, Si7 2.41, Si20 2.42", "Si146": "H148 1.48, H149 1.48, Cl147 2.16, Si11 2.34", "H148": "Si146 1.48"}, "loewdin_charges_e": {"Si7": 0.5, "Si8": -0.18, "Si146": 0.59, "H148": -0.03, "mean of all atoms": 0.04}, "gap_eV": {"r²SCAN+rVV10": 0.58, "HSE06-D3(BJ)": 0.95}, "band_edges_from_the_vacuum_eV": {"r²SCAN+rVV10": {"highest_filled": -5.18, "lowest_empty": -4.6}, "HSE06-D3(BJ)": {"highest_filled": -5.36, "lowest_empty": -4.41}}, "dipole_e_Å": -0.17}, {"state": "the path's start", "is": "a minimum", "energy_eV": 0.0, "lengths_Å": {"H148–Si8": 4.91, "Si146–Si7": 3.6, "Si146–H148": 1.48}}, {"state": "saddle 1", "is": "a saddle", "energy_eV": 0.99, "lengths_Å": {"H148–Si8": 1.65, "Si146–Si7": 3.1, "Si146–H148": 1.99}, "angles_deg": {"Si146–H148–Si8": 126, "H148–Si146–Si7": 65}, "imaginary_wavenumber_per_cm": 786, "stiff_vibrations_per_cm": [1373, 2141], "bonded_neighbours_Å": {"Si7": "C23 1.94, Cl147 2.20, Si19 2.38, Si8 2.41", "Si8": "H148 1.65, Si24 2.36, Si7 2.41, Si20 2.44", "Si146": "H149 1.50, Si11 2.36, Cl147 2.44, Cl145 2.61", "H148": "Si8 1.65"}, "loewdin_charges_e": {"Si7": 0.55, "Si8": 0.01, "Si146": 0.32, "H148": -0.02, "mean of all atoms": 0.04}, "gap_eV": {"r²SCAN+rVV10": 0.47, "HSE06-D3(BJ)": 0.8}, "dipole_e_Å": -0.15, "other_bonds_since_the_reactants": "Cl145–Si146 formed"}, {"state": "intermediate 1", "is": "a minimum", "energy_eV": 0.4, "lengths_Å": {"H148–Si8": 1.48, "Si146–Si7": 3.13, "Si146–H148": 3.35}}, {"state": "intermediate 2", "is": "a minimum", "energy_eV": -0.09, "lengths_Å": {"H148–Si8": 1.49, "Si146–Si7": 3.77, "Si146–H148": 4.97}, "stiff_vibrations_per_cm": [1947, 2180], "bonded_neighbours_Å": {"Si7": "C23 1.92, Cl147 2.20, Si19 2.40, Si8 2.42", "Si8": "H148 1.49, Si24 2.33, Si20 2.37, Si7 2.42", "Si146": "H149 1.53, Si11 2.38, Cl147 2.41", "H148": "Si8 1.49"}, "loewdin_charges_e": {"Si7": 0.54, "Si8": 0.15, "Si146": 0.1, "H148": -0.03, "mean of all atoms": 0.04}, "gap_eV": {"r²SCAN+rVV10": 0.62, "HSE06-D3(BJ)": 1.0}, "dipole_e_Å": -0.46}, {"state": "saddle 2", "is": "a saddle", "energy_eV": 0.48, "lengths_Å": {"H148–Si8": 1.49, "Si146–Si7": 2.75, "Si146–H148": 3.38}, "angles_deg": {"Si146–H148–Si8": 83, "H148–Si146–Si7": 64}, "imaginary_wavenumber_per_cm": 150, "stiff_vibrations_per_cm": [2128, 2188], "bonded_neighbours_Å": {"Si7": "C23 1.94, Cl147 2.33, Si19 2.41, Si8 2.42", "Si8": "H148 1.49, Si24 2.34, Si20 2.38, Si7 2.42", "Si146": "H149 1.50, Si11 2.33, Cl147 2.34", "H148": "Si8 1.49"}, "loewdin_charges_e": {"Si7": 0.54, "Si8": 0.18, "Si146": 0.22, "H148": -0.04, "mean of all atoms": 0.04}, "gap_eV": {"r²SCAN+rVV10": 0.56, "HSE06-D3(BJ)": 0.93}, "dipole_e_Å": -0.23}, {"state": "the path's end", "is": "a minimum", "energy_eV": -1.17, "lengths_Å": {"H148–Si8": 1.49, "Si146–Si7": 2.39, "Si146–H148": 3.78}, "stiff_vibrations_per_cm": [2170, 2216], "bonded_neighbours_Å": {"Si7": "C23 1.98, Si146 2.39, Si8 2.44, Si19 2.45", "Si8": "H148 1.49, Si24 2.33, Si20 2.37, Si7 2.44", "Si146": "H149 1.48, Cl147 2.07, Si11 2.37, Si7 2.39", "H148": "Si8 1.49"}, "loewdin_charges_e": {"Si7": 0.25, "Si8": 0.16, "Si146": 0.52, "H148": -0.04, "mean of all atoms": 0.04}, "gap_eV": {"r²SCAN+rVV10": 0.6, "HSE06-D3(BJ)": 0.98}, "dipole_e_Å": -0.3, "other_bonds_since_the_reactants": "Si7–Cl147 parted"}]}, "structures": {"about": "Positions in Å of the reacting groups and the atoms that hold them, with the vacuum along +z. The slab is periodic in its plane, so two bonded atoms may be printed a cell apart. The minima and saddles are r²SCAN+rVV10's.", "the path's start": "Si7 8.47 4.14 14.40; Si8 10.73 3.96 15.23; Si11 8.33 7.31 14.56; Si19 7.75 1.95 13.74; Si20 11.36 2.11 13.82; C23 7.92 5.74 13.45; Si24 11.38 5.67 13.72; Cl145 11.13 7.62 16.89; Si146 7.24 6.75 16.56; Cl147 7.16 4.60 16.44; H148 7.92 7.03 17.84; H149 5.81 7.11 16.65", "saddle 1": "Si7 8.26 4.12 14.46; Si8 10.59 3.96 15.07; Si11 8.33 7.26 14.65; Si19 7.74 1.93 13.70; Si20 11.40 2.03 13.83; C23 7.88 5.74 13.46; Si24 11.40 5.71 13.71; Cl145 10.90 7.79 16.86; Si146 8.85 6.18 16.69; Cl147 7.20 4.43 16.36; H148 10.20 4.74 16.48; H149 8.26 6.68 17.97", "saddle 2": "Si7 8.26 4.18 14.56; Si8 10.64 3.91 14.93; Si11 8.28 7.30 14.64; Si19 7.74 1.98 13.75; Si20 11.41 1.99 13.76; C23 7.90 5.74 13.46; Si24 11.40 5.75 13.70; Cl145 11.00 7.67 16.89; Si146 8.38 6.03 16.59; Cl147 6.64 4.52 16.19; H148 10.98 3.88 16.37; H149 7.87 6.61 17.88", "the path's end": "Si7 8.24 4.27 14.64; Si8 10.64 3.97 14.90; Si11 8.30 7.24 14.63; Si19 7.75 2.02 13.80; Si20 11.38 2.02 13.77; C23 7.92 5.76 13.38; Si24 11.41 5.76 13.63; Cl145 11.20 7.55 16.87; Si146 7.71 5.78 16.41; Cl147 5.74 5.91 17.03; H148 11.03 3.99 16.34; H149 8.52 5.76 17.64"}, "notes_on_the_results": {"doubts": ["By the path's end, Si7–Cl147 parted too. The equation doesn't show that, and the energies include it."]}, "run_times": ["relaxations with the learned potential PET-MAD and D3(BJ) (149 atoms): 93 s on 8 vCPUs (AMD EPYC).", "r²SCAN+rVV10 relaxation in our DFT code, with the learned potential PET-MAD choosing the steps, 11 runs (149 atoms): 71 to 644 s each on 16 vCPUs (AMD EPYC, Intel Xeon).", "r²SCAN+rVV10 single point in our DFT code, with a search for lower electronic states, 17 runs (149 atoms): 143 to 537 s each on 16 vCPUs (AMD EPYC, Intel Xeon).", "search for the step's paths with the learned potential PET-MAD and D3(BJ) (149 atoms): 7,249 s on 16 vCPUs (Intel Xeon).", "r²SCAN+rVV10 search for saddles and their ends in our DFT code, with the learned potential PET-MAD choosing the steps (149 atoms): 5,473 s on 16 vCPUs (AMD EPYC).", "rev-vdW-DF2 single point in our DFT code, with a search for lower electronic states (149 atoms): 107 s on 16 vCPUs (Intel Xeon).", "RPBE single point in our DFT code, with a search for lower electronic states (149 atoms): 53 s on 16 vCPUs (AMD EPYC).", "HSE06-D3(BJ) single point in our DFT code, with a search for lower electronic states (149 atoms): 29 s on one H200.", "rev-vdW-DF2 single points on 4 structures in our DFT code, with a search for lower electronic states (149 atoms): 410 s on 16 vCPUs (AMD EPYC).", "RPBE single points on 4 structures in our DFT code, with a search for lower electronic states (149 atoms): 250 s on 16 vCPUs (AMD EPYC).", "HSE06-D3(BJ) single points on 4 structures in our DFT code, with a search for lower electronic states (149 atoms): 82 s on one H200.", "r²SCAN+rVV10 force constants by finite differences in our DFT code, 5 runs (149 atoms): 873 to 1,115 s each on 16 vCPUs (AMD EPYC).", "search for the lowest product with the learned potential PET-MAD and D3(BJ) (149 atoms): 585 s on 16 vCPUs (AMD EPYC)."]}